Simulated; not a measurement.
{"formula": "ScRh3Ge2", "space_group": "P6_3/mmc", "property": "orbital make-up of the electronic states", "method": {"name": "r²SCAN, with Löwdin's projections of the states", "program": "our DFT code", "known_error": "In our tests on 61 crystals, our DFT code and VASP agreed within 0.05 eV on a centre and 1 point on a share nine times in ten, but another choice of orbitals often changes a share by 10 to 60% of itself, and typically moves a centre by 0.1 eV, or by 0.3 for an early metal's d and 0.7 for a metal's p."}, "notes": ["Our DFT code projects the states on free atoms' orbitals, made orthogonal by Löwdin's method, and our own script averages over energy, so counts and shares are approximate.", "A shell's centre is the mean energy of the middle 80% of its filled states, over all its element's atoms, and its marks are the means around their 10% and 90% points. Its count includes its share of the bonds, so a formally empty shell has one too.", "Energies are from the Fermi level, and states are counted down to −12 eV, or −17 for Sc 3d, Ge 4s and Ge 4p. A shell may have gaps between its marks, so its centre is a mean and needn't be a level. Weight in a distant band can pull a mark far out, and the centre too.", "Densities of states are of both spins, and are converged to about 5%, except beside narrow peaks and in dips. Those at the Fermi level are averaged over about 0.1 eV, so beside a steep edge they take in its tail.", "The rest of the states lies in shells that aren't named, such as most elements' outer s, or in no orbital, as between the atoms. Most metals' empty p shells aren't projected on, so their neighbours' counts and shares take in part of that weight.", "The d shell of Sc is wide enough to take in part of the neighbours' states, so its weight in the filled states and at the Fermi level can be too high."], "values": {"filled_shells": {"Sc 3d": {"electrons_per_atom": 1.7, "centre_eV": -2.45, "lower_mark_eV": -6.0, "upper_mark_eV": -0.5}, "Rh 4d": {"electrons_per_atom": 8.4, "centre_eV": -2.79, "lower_mark_eV": -5.1, "upper_mark_eV": -1.1}, "Ge 4s": {"electrons_per_atom": 1.4, "centre_eV": -9.53, "lower_mark_eV": -10.9, "upper_mark_eV": -4.6}, "Ge 4p": {"electrons_per_atom": 2.8, "centre_eV": -4.03, "lower_mark_eV": -6.2, "upper_mark_eV": -0.9}}, "states_at_the_fermi_level_per_eV_per_atom": 0.32, "mean_states_per_eV_per_atom_in_ranges_from_the_fermi_level": {"−1.5 to 0 eV": 0.77, "−0.3 to 0 eV": 0.39, "0 to 0.3 eV": 0.3, "0 to 1.5 eV": 0.42}, "shares_at_the_fermi_level_percent": {"Rh 4d": 45, "Ge 4p": 24, "Sc 3d": 17, "Ge 4s": 3, "the rest": 12}, "states_at_the_fermi_level_per_eV_per_atom_of_its_element": {"Sc 3d": 0.32, "Rh 4d": 0.29, "Ge 4s": 0.026, "Ge 4p": 0.23}}, "structure": {"cell": {"a": 4.239, "c": 11.671}, "sites": [["Sc", "2b", 0, 0, 0.25], ["Rh", "2a", 0, 0, 0], ["Rh", "4f", "1/3", "2/3", 0.1238], ["Ge", "4f", "1/3", "2/3", 0.5949]], "relaxed_in": "r²SCAN", "starting_structure": "a calculated one from the Alexandria database"}, "ground_state": {"method": "r²SCAN", "program": "our DFT code", "energy_above_hull_meV_per_atom": 9, "magnetic_order": "none"}, "notes_on_the_results": {"notes": ["Within 1.5 eV of the Fermi level the density of states, per eV and atom and averaged over about 0.1 eV, is highest (1.31) at −1.20 eV. It stays above half of that from −2.88 to −0.73 eV, which reaches beyond those 1.5 eV. Within 1.5 eV of the Fermi level it is lowest (0.23) at +0.60 eV."]}, "run_times": {"this_property": ["Our DFT code, r²SCAN single point with density of states (12 atoms, 300 k-points, 1,944-point k-mesh for the density of states): 19 s on 16 vCPUs (AMD EPYC)."]}}